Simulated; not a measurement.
{"formula": "SrTcN3", "space_group": "C2/c", "property": "effective masses", "method": {"name": "r²SCAN without spin–orbit coupling or phonons, as the bare bands' conductivity masses, averaged over each edge's carriers at 300 K", "program": "The DFT code and BoltzTraP2 26.3.1"}, "notes": ["A carrier's mass is the harmonic mean over directions.", "The distance to the next band is the least at one k-point, among the states within 0.1 eV of the edge.", "Coordinates of k are in the reciprocal axes of the conventional cell.", "The remaining notes are on the crystal's structure and ground state.", "The gap in r²SCAN is typically 20 to 30% too narrow, by our tests."], "caution": "Some of these results are doubtful; see the notes after them.", "values": {"electron_mass_mₑ": 3.3, "electron_masses_by_direction_mₑ": {"at 3° from c": 1.9, "along b": 3.8, "at 3° from the normal to the bc plane": 8.9}, "electron_density_of_states_mass_mₑ": 6.5, "effective_density_of_conduction_states_at_300_K_per_cm3": 4.2e+20, "conduction_bottom_at": "near k = (0.45, 0, −0.13)", "distance_to_the_next_conduction_band_eV": 0.01, "hole_mass_mₑ": 4.2, "hole_masses_by_direction_mₑ": {"at 25° from [101]": 3.3, "at 7° from [10−1]": 4.0, "along b": 6.2}, "hole_density_of_states_mass_mₑ": 4.8, "effective_density_of_valence_states_at_300_K_per_cm3": 2.7e+20, "valence_top_at": "near k = (0.9, 0, 0.15)", "distance_to_the_next_valence_band_eV": 0.04}, "structure": {"cell": {"a": 10.83, "b": 10.435, "c": 6.08, "beta": 105.27}, "sites": [["Sr", "4e", 0, 0.0927, 0.25], ["Sr", "4e", 0, 0.6723, 0.25], ["Tc", "8f", 0.2115, 0.4124, 0.257], ["N", "8f", 0.1235, 0.1099, 0.6671], ["N", "8f", 0.1378, 0.2703, 0.1662], ["N", "8f", 0.1542, 0.4759, 0.5067]], "relaxed_in": "r²SCAN", "starting_structure": "a calculated one from the Materials Project"}, "ground_state": {"method": "r²SCAN", "program": "dft", "energy_above_hull_meV_per_atom": 84, "magnetic_order": "none"}, "notes_on_the_results": {"notes": ["The conduction band comes within 0.02 eV of its bottom at a point near k = (0.18, 0, −0.17) too."], "on_the_method": {"known_error": "We have no test on bands as narrow as its electrons' and holes', whose masses depend strongly on the functional, and whose real carriers often hop as small polarons."}}, "run_times": {"this_property": ["r²SCAN single point with band energies, 5 runs (20 atoms, 30 k-points): from 7 s (bands at 55 k-points) to 58 s (bands at 320 k-points) on 16 vCPUs, summing to 2.5 min.", "r²SCAN single point with band energies, 2 runs (20 atoms, 30 k-points): 21 s (bands at 2 k-points) and 33 s (bands at 14 k-points) on 4 vCPUs (Intel Xeon).", "BoltzTraP2, band interpolation and Boltzmann transport (20 atoms, 11 bands, 572 irreducible k-points): 32 s on 4 vCPUs (AMD EPYC).", "Together these used 45 vCPU-minutes."]}}